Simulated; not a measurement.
{"formula": "CaAu4Zn", "space_group": "Cmcm", "property": "optical response and colour of a metal", "method": {"name": "r²SCAN", "program": "dft", "known_error": "In our tests on 21 metals, its reflectance near 633 nm missed the measured one by 4 percentage points in the median, but by 19 to 28 in copper, TiN and AuAl₂, and in an earlier test by 38 in VN."}, "notes": ["The spectrum is that of independent particles, without local fields or spin–orbit coupling. The free electrons' damping isn't calculated, but taken as 0.1 eV. The transitions between bands are smeared by 0.1 eV, and their lifetimes, which would smooth peaks and dips, are left out.", "A reflectance is a flat surface's at normal incidence, and the colour is that of its mirror reflection in daylight. They and ε are means over polarisations. The film is free-standing and has that mean ε, and the sunlight is AM1.5G. The sphere is far smaller than the wavelength, and a value for a range is a mean over photon energy.", "r²SCAN puts the filled d bands of Au too high, so any transitions from them begin too low, in a true metal by some tenths of an eV.", "The lowest plasmon is taken as the first energy at which ε₁ rises through zero with an ε₂ under 2, or under 5 if that zero is sharp."], "values": {"unscreened_plasma_energy_of_free_electrons_eV": 5.73, "least_unscreened_plasma_energy_over_polarisations_eV": 5.37, "polarisation_of_plasmon_and_onset": "along c", "lowest_plasmon_eV": null, "interband_onset_eV": null, "reflectance_percent": {"450 nm": 64, "550 nm": 75, "633 nm": 78, "650 nm": 78}, "permittivity_at_633_nm": {"ε1": -18, "ε2": 12}, "interband_ε2": {"0.5 eV": 84, "0.75 eV": 59, "1 eV": 46, "1.25 eV": 31, "1.5 eV": 22, "2 eV": 11, "3 eV": 5.3, "5 eV": 4.8}, "plasmonic_quality_−ε1/ε2_at_633_nm": 1.5, "colour_CIELAB": {"L*": 89, "a*": -1, "b*": 9, "C*": 9}, "sunlight_absorbed_by_an_opaque_piece_percent": 24, "daylight_through_a_10_nm_film_percent": 35, "width_of_hyperbolic_range_eV": 0.0, "absorption_of_a_small_sphere_in_water_um2_per_um3": {"400 to 700 nm": 26, "700 to 1350 nm": 2.8}, "mean_interband_ε2_from_800_to_2500_nm": 46}, "structure": {"cell": {"a": 4.179, "b": 16.586, "c": 6.694}, "sites": [["Ca", "4c", 0, 0.3888, 0.25], ["Au", "4a", 0, 0, 0], ["Au", "4c", 0, 0.57, 0.25], ["Au", "8f", 0, 0.1705, 0.0419], ["Zn", "4c", 0, 0.7321, 0.25]], "relaxed_in": "r²SCAN", "starting_structure": "a calculated one from the Alexandria database"}, "ground_state": {"method": "r²SCAN", "program": "dft", "energy_above_hull_meV_per_atom": 73, "magnetic_order": "none"}, "notes_on_the_results": {"notes": ["The free electrons' plasma energy is 5.73 eV (5.4 along a, 5.6 along b and 6.2 along c). The plasmon is given for light polarised along c, where the crystal conducts best. That polarisation's ε₁ first rises through zero at 7.26 eV, but with an ε₂ of 2.7 that is too damped to count as a plasmon. With such a loss a zero counts only if its width is under a fifth of its energy, and this one's width is 6.21 eV. That polarisation has no plasmon up to 23 eV.", "For light polarised along c, the ε₂ of the transitions between bands is already over 1 at 0.3 eV, the lowest energy that is looked at, so no onset is given.", "At 633 nm, depending on the polarisation, it reflects 76% along a, 78% along b and 81% along c, a contrast of 6 points by the unrounded values.", "The absorption of a small sphere of it in water has no strong, clear peak between 0.5 and 5 eV, but rises to 79 μm² per μm³ by 5 eV. The sphere's plasmon needs ε₁ near −3.5 and a small ε₂.", "From 7.27 eV to 7.66 eV, ε₁ is negative for one polarisation and positive for another. But to count as hyperbolic it has to be larger in size than ε₂ in both, and no such range is 0.05 eV wide. Within that stretch it comes nearest at 7.55 eV, where ε is −0.15 + 2.5i along a, −0.05 + 2.2i along b and 0.14 + 2.6i along c."]}, "run_times": {"this_property": ["r²SCAN single point with independent-particle optics (12 atoms, 360 k-points, 180-point k-mesh for the optics, 178 bands, k·p interpolation between the k-points): 2.9 min on 4 vCPUs (AMD EPYC)."]}}